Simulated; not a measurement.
{"formula": "Ni2Rh5Ir2", "space_group": "P-1", "property": "Bader charges", "method": {"name": "r²SCAN, with Bader's analysis of the density", "program": "our DFT code", "known_error": "In our tests on over 100 crystals, our DFT code's and VASP's mean charges of an element differed by 0.01 e in the median, and by about 0.3 e at most, in perchlorates, where our DFT code's match a calculation with all the electrons."}, "notes": ["A Bader charge is not an oxidation state: in a salt it's usually smaller, and in an alloy it also counts how the atoms share the space.", "Our own script averages the atoms' charges, and gives any maximum of the density on a bond between two like atoms of a non-metal or metalloid to those atoms.", "Electrons between the atoms, as in an electride, count as an atom's unless the density has a maximum there.", "The values leave out spin–orbit coupling.", "The remaining notes are on the crystal's structure and ground state.", "r²SCAN can give a metal moments that are too large, or that the real one lacks, and can choose the wrong order."], "values": {"mean_charges_e": {"Ni": 0.26, "Rh": -0.02, "Ir": -0.2}, "mean_basin_volumes_Å3": {"Ni": 10.1, "Rh": 13.7, "Ir": 15.2}}, "structure": {"cell": {"a": 4.584, "b": 4.595, "c": 5.944, "alpha": 82.37, "beta": 75.49, "gamma": 80.67}, "sites": [["Ni", "2i", 0.3333, 0.6661, 0.6645], ["Rh", "1a", 0, 0, 0], ["Rh", "2i", 0.2233, 0.4457, 0.1123], ["Rh", "2i", 0.4485, 0.8872, 0.2291], ["Ir", "2i", 0.1089, 0.2255, 0.5531]], "relaxed_in": "r²SCAN", "starting_structure": "a calculated one from the Alexandria database"}, "ground_state": {"method": "r²SCAN", "program": "our DFT code", "energy_above_hull_meV_per_atom": 35, "magnetic_order": "ferromagnetic"}, "run_times": {"this_property": ["Our DFT code, r²SCAN single point with Bader charges (9 atoms, 936 k-points, spin-polarised): 2.3 min on 16 vCPUs (AMD EPYC)."]}}